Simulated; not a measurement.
{"formula": "Ge3Si", "space_group": "P-4m2", "property": "shifts of the vibrations at Γ with pressure", "method": {"name": "harmonic modes at Γ, from force constants by perturbation theory in r²SCAN, in cells with 2% less and more volume, with the shape and atoms relaxed", "program": "The DFT code, with our own scripts for the modes and their slopes", "known_error": "In our tests on 14 insulators without moments, half of 62 measured slopes, all under 10 cm⁻¹ per GPa, were met within 0.4, and nine in ten within 1.1."}, "notes": ["A Grüneisen parameter is −d ln ν/d ln V, and a slope is that times the frequency over the bulk modulus, both at zero pressure and 0 K.", "In our tests, two codes' Grüneisen parameters differed by up to 0.15 for lines above 170 cm⁻¹, and mostly by up to 0.4 for those from 90 to 150, and none under 90 was compared. For a line near 90 cm⁻¹ that pressure softens fast, they were −5.9 and −4.4.", "Polar modes are taken at their transverse frequencies."], "values": {"highest_mode_slope_cm-1_per_GPa": 5.2, "highest_mode_gruneisen_parameter": 1.0, "least_gruneisen_parameter_of_modes_from_50_cm-1": -1.1, "modes": [{"frequency_cm-1": 96, "symmetry": "E", "allowed_in": "Raman and infrared", "gruneisen_parameter": -1.1, "slope_cm-1_per_GPa": -1.3, "kinetic_energy_and_motion": "Ge 86%"}, {"frequency_cm-1": 241, "symmetry": "A1", "allowed_in": "Raman", "gruneisen_parameter": 1.05, "slope_cm-1_per_GPa": 3.2, "kinetic_energy_and_motion": "Ge 100%"}, {"frequency_cm-1": 274, "symmetry": "B2", "allowed_in": "Raman and infrared", "gruneisen_parameter": 1.06, "slope_cm-1_per_GPa": 3.7, "kinetic_energy_and_motion": "Ge 94%; stretches Ge–Ge"}, {"frequency_cm-1": 281, "symmetry": "E", "allowed_in": "Raman and infrared", "gruneisen_parameter": 1.31, "slope_cm-1_per_GPa": 4.7, "kinetic_energy_and_motion": "Ge 98%; stretches Ge–Ge"}, {"frequency_cm-1": 396, "symmetry": "E", "allowed_in": "Raman and infrared", "gruneisen_parameter": 1.17, "slope_cm-1_per_GPa": 6.0, "kinetic_energy_and_motion": "Si 72%, Ge 28%; stretches Ge–Si"}, {"frequency_cm-1": 403, "symmetry": "B2", "allowed_in": "Raman and infrared", "gruneisen_parameter": 1.0, "slope_cm-1_per_GPa": 5.2, "kinetic_energy_and_motion": "Si 82%, Ge 18%; stretches Ge–Si"}], "bulk_modulus_GPa": 78, "percent_change_of_axes_for_1_percent_of_volume": {"a": 0.34, "c": 0.33}}, "structure": {"cell": {"a": 3.967, "c": 5.604}, "sites": [["Ge", "1a", 0, 0, 0], ["Ge", "2g", 0, 0.5, 0.2557], ["Si", "1c", 0.5, 0.5, 0.5]], "relaxed_in": "r²SCAN", "starting_structure": "an ordered model of a disordered alloy, made by putting other elements into a structure from the Materials Project or the Crystallography Open Database and relaxing it with the learned potential PET-OMat"}, "ground_state": {"method": "r²SCAN", "program": "dft", "energy_above_hull_meV_per_atom": 8, "magnetic_order": "none"}, "notes_on_the_results": {"notes": ["A separate calculation of its harmonic spectrum, by frozen waves, found no imaginary mode at its own wavevectors.", "The remaining notes are on the crystal's structure and ground state.", "At its size, the gap in r²SCAN is typically 20 to 40% too narrow, by our tests, and can be under half the real one."]}, "run_times": {"this_property": ["r²SCAN relaxation in a fixed cell, 5 runs (4 atoms, 490 k-points): from 7 s (1 step) to 11 s (3 steps) on 4 vCPUs (AMD EPYC), summing to 46 s.", "r²SCAN DFPT Γ-point phonons with their ground state, 3 runs (4 atoms, 256 k-points): 20 to 26 s each on 4 vCPUs (AMD EPYC), summing to 71 s.", "Together these used 7.8 vCPU-minutes."]}}